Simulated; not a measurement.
{"formula": "FeWN2", "space_group": "P6_3/mmc", "property": "band gap", "method": {"name": "HSE06, without phonons or spin–orbit coupling", "program": "dft", "known_error": "In our tests on 44 magnetic insulators of 3d metals, HSE06 missed the measured gap, mostly an edge of absorption, by 0.7 eV on average, and was usually too wide."}, "notes": ["HSE06's band edges were sought on its k-mesh, at points where the ground state's bands lie at or near their edges, and where its own levels pointed to a narrower gap. So a place that symmetry doesn't fix is usually taken from those bands, and is only rough.", "HSE06 can open a false gap in a magnetic chalcogenide, pnictide or intermetallic compound of V, Cr, Fe, Co or Ni that is really a metal, or make a real gap far too wide: in one of our tests three times the measured one.", "HSE06 with spin–orbit coupling isn't set up here for magnets.", "Spin–orbit coupling, which is left out, may change this gap.", "Coordinates of k are in the reciprocal axes of the conventional cell.", "The remaining notes are on the crystal's structure and ground state.", "r²SCAN can give a metal moments that are too large, or that the real one lacks, and can choose the wrong order."], "caution": "Some of these results are doubtful; see the notes after them.", "values": {"band_gap_eV": 0.64, "gap_type": "indirect", "valence_top_at": "Γ", "conduction_bottom_at": "near k = (0.17, 0.17, 0)", "least_direct_gap_eV": 1.53, "least_direct_gap_at": "near k = (0, 0, 0.33)", "band_gap_with_spin_orbit_eV": null}, "structure": {"cell": {"a": 2.87, "c": 11.011}, "sites": [["Fe", "2a", 0, 0, 0], ["W", "2b", 0, 0, 0.25], ["N", "4f", "1/3", "2/3", 0.1316]], "relaxed_in": "r²SCAN", "starting_structure": "a calculated one from the Materials Project"}, "ground_state": {"method": "r²SCAN", "program": "dft", "energy_above_hull_meV_per_atom": 0, "band_gap_eV": 0.0, "band_gap_with_spin_orbit_eV": 0.0, "magnetic_order": "antiferromagnetic"}, "notes_on_the_results": {"notes": ["HSE06's state is the lower of two that were found with the d or f orbitals filled differently, by 66 meV per atom.", "The structure was relaxed as a metal's, since r²SCAN leaves it no gap."]}, "run_times": {"this_property": ["HSE06 single point with band energies, 2 runs (8 atoms, 300 k-points, spin-polarised): 2.9 min (bands at 10 k-points) and 3.7 min (bands at 11 k-points) on 16 vCPUs.", "PBEsol+U single point, 6 runs (8 atoms, 50 k-points, spin-polarised): 4 to 8 s each on 4 vCPUs, summing to 37 s.", "PBEsol+U search for the lowest filling of the orbitals (8 atoms, 50 k-points, spin-polarised, light settings): 23 s on 4 vCPUs (AMD EPYC).", "Together these used 1.8 vCPU-hours."]}}